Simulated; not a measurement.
{"formula": "Mg10Si3O14(OH)4", "space_group": "Pnnm", "property": "relaxed structure and ground state", "method": {"name": "r²SCAN+D4", "program": "dft", "in_general": "The crystal is relaxed with density functional theory in a plane-wave PAW code, using r²SCAN+D4, with spin. That is r²SCAN, a meta-GGA functional, with the D4 correction for dispersion forces. DFT starts from a learned potential's guess (PET-MAD or PET-OMat) where that lies near the starting structure, and from the starting structure too where the guess goes far. A few collinear magnetic orders are tried wherever a moment survives, and the relaxation keeps the starting symmetry unless such an order lowers it. All this is at 0 K, for perfectly ordered crystals, without zero-point energy, spin–orbit coupling or a Hubbard U. D4 adds an attraction between pairs of atoms, whose strength goes by their elements, their numbers of neighbours and their estimated charges, and a term for triples. For many elements the pairs' strength can change abruptly with the number of neighbours, which put steps of up to 40 meV per atom in the energies of their measured crystals as we scaled the cells. Such steps turned up with Be, Na, Mg, K, Ca, Cr, Mn, Fe, Co, Ni, Rb, Sr, Tc, Ru, Pd, In, Sn, Cs, Ba, Eu, Re, Os, Tl and Pb, though seldom with some of them. Smaller ones, of up to about 7 meV per atom, also turned up with some of the other elements, most often Mo and W."}, "notes": ["The dispersion term of r²SCAN+D4 can change abruptly with an atom's number of neighbours. As we scaled measured crystals' cells, this put steps of up to 29 meV per atom in the energies of some with Mg. We didn't check this crystal or its elements' references for such a step. One could make its cell and energy wrong."], "values": {"volume_Å3_per_atom": 8.81, "density_g_per_cm3": 3.34, "formation_energy_eV_per_atom": -2.75, "band_gap_eV": 6.16, "least_direct_gap_eV": 6.16, "magnetic_order": "none"}, "structure": {"cell": {"a": 5.084, "b": 13.941, "c": 8.697}, "sites": [["Mg", "4e", 0, 0, 0.3417], ["Mg", "4f", 0, 0.5, 0.3215], ["Mg", "4g", 0.332, 0.1737, 0], ["Mg", "8h", 0.1577, 0.8234, 0.176], ["H", "8h", 0.0783, 0.1911, 0.3976], ["Si", "2a", 0, 0, 0], ["Si", "4g", 0.0145, 0.3763, 0], ["O", "4g", 0.0075, 0.2584, 0], ["O", "4g", 0.2935, 0.5857, 0], ["O", "4g", 0.3047, 0.921, 0], ["O", "8h", 0.0182, 0.2474, 0.3413], ["O", "8h", 0.145, 0.0734, 0.1454], ["O", "8h", 0.1683, 0.4136, 0.1567]], "relaxed_in": "r²SCAN+D4", "starting_structure": "a published one from the Crystallography Open Database, whose coordinates are uncertain", "before_relaxation": {"space_group": "Pnn2", "cell": {"a": 5.109, "b": 14.024, "c": 8.733}, "sites": [["Mg", "2a", 0, 0, 0], ["Mg", "2a", 0, 0, 0.317], ["Mg", "2b", 0, 0.5, 0.3339], ["Mg", "2b", 0, 0.5, 0.9755], ["Mg", "4c", 0.1539, 0.176, 0.8383], ["Mg", "4c", 0.1642, 0.1775, 0.4873], ["Mg", "4c", 0.1721, 0.3269, 0.1572], ["H", "4c", 0.1, 0.8, 0.0625], ["H", "4c", 0.18, 0.73, 0.2125], ["Si", "2a", 0, 0, 0.6548], ["Si", "4c", 0.0141, 0.6234, 0.6574], ["O", "4c", 0.0048, 0.7402, 0.6555], ["O", "4c", 0.012, 0.7552, 0.0005], ["O", "4c", 0.022, 0.7505, 0.3174], ["O", "4c", 0.144, 0.924, 0.5094], ["O", "4c", 0.147, 0.9298, 0.8006], ["O", "4c", 0.153, 0.5855, 0.5026], ["O", "4c", 0.185, 0.5889, 0.8146], ["O", "4c", 0.1931, 0.5783, 0.1575], ["O", "4c", 0.2088, 0.9153, 0.1689]]}}, "measured": ["Measured at an unlisted temperature: a = 5.089 Å, b = 13.968 Å and c = 8.696 Å (Pacalo and Parise, American Mineralogist 77, 681, 1992; COD 9001445). That crystal was made under high pressure. The relaxed volume is 0.3% smaller. In the measured cell, the relaxed fractional coordinates put every atom but H within 0.02 Å of its measured place, and every H within 0.11 Å. A measured place of H is often rough, above all where it was found with X-rays, which hardly see H and put it too near the atom that it is bonded to.", "The calculation began from the structure of COD 9007379 (Koch-Müller et al., Physics and Chemistry of Minerals, 2005)."], "notes_on_the_results": {"notes": ["Relaxed Mg₁₀Si₃O₁₄(OH)₄: space group Pnnm, 70 atoms in the primitive cell, 8.81 Å³ per atom, 3.34 g/cm³", "The crystal began in space group Pnn2 with 70 atoms in the primitive cell, and ended within 0.03 Å of this higher symmetry.", "Neighbours: Mg1, Mg2 and Mg3 have 6 O at 2.00 to 2.27 Å [MgO₆ octahedron, uneven bonds, angles 73 to 100°]. Mg4 has 6 O at 1.96 to 2.18 Å [MgO₆ octahedron, uneven bonds, angles 75 to 100°]. H has 1 O at 0.97 Å, and faces 1 O at 1.84 Å (O–H···O 177°). Si1 has 6 O (4 at 1.79 and 2 at 1.90 Å) [SiO₆ octahedron]. Si2 has 4 O (1 at 1.64, 1 at 1.65 and 2 at 1.66 Å) [SiO₄ tetrahedron]. O1 and O6 have 1 Si at 1.64 to 1.66 Å and 3 Mg at 2.03 to 2.12 Å. O2 has 1 Si at 1.65 Å and 2 Mg at 2.10 Å. O3 has 1 Si at 1.90 Å and 5 Mg (2 at 2.15, 2 at 2.18 and 1 at 2.27 Å). O4 has 1 H at 0.97 Å and 3 Mg (2 at 1.96 and 1 at 2.00 Å). O5 has 1 Si at 1.79 Å and 4 Mg (1 at 2.09, 1 at 2.11 and 2 at 2.12 Å). The shortest Mg–Mg distance is 2.75 Å, Mg–Si 2.95 Å and Si–Si 3.45 Å.", "DFT ends in this structure both from the starting structure and from a learned potential's guess.", "Formation energy: −2.750 eV per atom, from hcp Mg (space group P6_3/mmc), H₂ molecules, Si (space group Fd-3m) and O₂ molecules.", "Magnetism: no moments survive from a start with parallel spins.", "Band gap (r²SCAN+D4): 6.16 eV, direct, at Γ."]}, "run_times": {"this_calculation": ["The learned potential PET-MAD, first guess at the structure, which DFT may not use (70 atoms): 20 s on 4 vCPUs (AMD EPYC).", "r²SCAN+D4 single point, 3 runs (70 atoms): from 17 s (60 k-points) to 53 s (16 k-points, spin-polarised) on 16 vCPUs, summing to 90 s.", "r²SCAN+D4 relaxation, 2 runs (70 atoms): 25 s (16 k-points, 7 steps) and 39 s (12 k-points, 10 steps) on 16 vCPUs (AMD EPYC).", "r²SCAN+D4 single point with band energies, 2 runs (70 atoms, 16 k-points): 12 s (bands at 5 k-points) and 28 s (bands at 46 k-points) on 16 vCPUs.", "Together these used 53 vCPU-minutes."]}}